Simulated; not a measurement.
{"material": "amorphous Si₆₀Al₄₀ oxynitride with 22% N", "family": "silicate glasses and oxynitrides", "design": {"base": "Si", "second": "Al", "second_percent": 40, "third": null, "third_percent": 0, "fourth": null, "fourth_percent": 0, "nitrogen": 22}, "nominal_atomic_percent": {"Al": 15.26, "N": 13.61, "O": 48.25, "Si": 22.89}, "method": "One cell of this glass, which learned potentials quenched from the melt and DFT then relaxed. One cell's values scatter about the glass's. Springs kept the hot anions from pairing. So fast a quench leaves more disorder than a real glass has, and the composition may really crystallise or unmix. VASP then calculated the cells in r²SCAN+rVV10 at one k-point, without spin. A cell counts as relaxed if no force is over 0.15 eV/Å. A learned potential proposes how the ions follow a strain or a field, and directions in which it slides are pinned. That can leave one cell's modulus a fifth too high. The moduli are Voigt's averages, an upper bound. Neighbours are counted within 1.32 times the cation's usual distance to its three nearest anions, and their means are over the cations. The mean bond length averages each kind of bond's median. The formation energy is from the elements' crystals and molecules, whose runs had their own cutoff and k-meshes, with no correction. The electrons' responses are plain r²SCAN's. The spectrum is of independent electrons on a finer mesh, with the empty bands raised by HSE06's shift. Tauc's line is fitted where α is 30,000 to 200,000 per cm, and no gap is given where it ends well below the cells' lowest transitions. The index is at 633 nm, from ε∞ in a finite field, with that spectrum's dispersion.", "check_against_measurements": {"summary": "Against measurements on dense films and bulk glasses of oxides and oxynitrides, this method's mean error, and its root-mean-square error in a change, were: density 1% low and 5% (45 cases); Young's modulus 18% low and 21% (29 cases); index 1% high and 3% (34 cases); dielectric constant κ 3% low and 37% (76 cases); Tauc gap 13% low and 23% (31 cases, and 1 with no value). Over amorphous materials of all sorts, they were 1% high and 2% for 50 bond lengths, and 1% high and 13% for 53 coordination numbers. No formation energy or thermal conductivity was compared.", "properties": {"density": {"bar": "met", "least_change_taken_as_resolved": "12%"}, "Young's modulus": {"bar": "missed, with an error in a change of 21% (23% among films), against a bar of 11% and 64% for predicting no change", "least_change_taken_as_resolved": "26%"}, "refractive index": {"bar": "missed, with an error in a change of 4.1% among films, against a bar of 3.5% and 19% for predicting no change", "least_change_taken_as_resolved": "7%"}, "dielectric constant κ": {"bar": "missed, with an error in a change of 37% (45% among films), against a bar of 15% and 90% for predicting no change", "least_change_taken_as_resolved": "45%"}, "Tauc gap": {"bar": "missed, with an error in a change of 23%, against a bar of 9% and 39% for predicting no change", "least_change_taken_as_resolved": "26%"}, "mean bond length": {"bar": "missed, with an error in a change of 2.7% among films, against a bar of 2% and 22% for predicting no change", "least_change_taken_as_resolved": "4%"}, "mean coordination number": {"bar": "missed, with an error in a change of 13% (15% among films), against a bar of 10% and 69% for predicting no change", "least_change_taken_as_resolved": "17%"}}}, "atoms_in_the_cell": {"Al": 16, "N": 14, "O": 49, "Si": 23}, "density_g_per_cm3": 2.907, "youngs_modulus_gpa": 156.0, "mean_coordination": 4.231, "mean_bond_length_angstrom": 1.736, "formation_energy_ev_per_atom": -2.577, "bulk_modulus_gpa": 114.268, "shear_modulus_gpa": 61.298, "failures": [], "structure_from_the_learned_potential": {"cubic_cell_side_angstrom": 10.574, "positions_angstrom": {"Al": [[4.303, 6.58, 0.214], [0.141, 5.676, 6.682], [0.136, 10.051, 5.052], [6.357, 4.984, 9.744], [1.022, 1.542, 3.269], [7.955, 3.656, 1.744], [8.601, 2.166, 4.634], [8.278, 5.238, 4.167], [8.892, 5.266, 9.622], [2.287, 8.082, 10.02], [5.07, 4.296, 6.96], [5.278, 9.079, 0.823], [1.288, 5.236, 10.152], [0.563, 6.845, 4.221], [6.155, 10.225, 8.804], [6.557, 6.751, 5.999]], "N": [[3.133, 2.397, 5.281], [6.507, 4.299, 8.086], [1.35, 3.37, 3.469], [4.784, 0.238, 1.357], [1.641, 6.745, 5.773], [7.253, 7.665, 7.508], [0.589, 0.323, 9.701], [6.544, 9.033, 10.06], [1.791, 0.754, 1.727], [0.82, 6.031, 2.563], [8.408, 2.816, 6.344], [9.835, 10.291, 1.635], [4.327, 0.328, 5.627], [3.519, 8.258, 6.026]], "O": [[5.592, 3.027, 5.858], [10.573, 8.663, 3.828], [1.207, 8.77, 0.599], [3.785, 2.606, 1.576], [9.269, 7.651, 1.814], [8.061, 9.312, 3.527], [6.166, 8.919, 5.414], [6.18, 2.889, 1.547], [3.311, 4.93, 2.145], [8.863, 9.091, 5.951], [9.975, 1.057, 4.225], [8.034, 3.477, 3.663], [7.695, 6.501, 9.84], [5.484, 7.338, 1.661], [9.168, 2.378, 1.525], [7.31, 0.613, 1.916], [1.422, 2.707, 8.68], [9.997, 7.103, 7.358], [3.867, 8.378, 0.102], [9.856, 5.807, 4.929], [8.739, 5.267, 2.295], [5.665, 4.908, 2.753], [0.852, 9.309, 6.405], [8.546, 0.712, 10.086], [3.127, 1.072, 9.95], [4.948, 4.81, 0.273], [4.975, 9.536, 7.814], [5.521, 1.623, 3.657], [1.647, 0.409, 4.664], [6.843, 0.968, 7.976], [5.364, 6.615, 9.324], [2.569, 6.349, 10.397], [2.255, 0.717, 7.395], [9.224, 4.747, 7.957], [7.823, 4.198, 10.569], [3.517, 4.052, 7.714], [6.901, 6.653, 4.087], [4.935, 6.012, 6.229], [7.638, 0.648, 5.426], [9.188, 9.122, 8.707], [9.446, 0.784, 7.58], [1.303, 3.994, 0.769], [4.269, 7.023, 3.91], [10.22, 5.865, 0.058], [1.162, 5.189, 8.374], [7.593, 5.271, 5.887], [3.183, 4.988, 4.844], [2.005, 8.117, 8.346], [1.183, 3.968, 6.253]], "Si": [[9.417, 8.997, 2.645], [2.206, 3.729, 4.89], [3.518, 6.588, 5.335], [7.599, 9.604, 5.034], [5.553, 6.499, 3.094], [1.95, 8.185, 6.754], [4.787, 1.909, 5.072], [6.687, 7.595, 9.148], [1.716, 4.546, 2.238], [1.953, 3.903, 7.751], [4.677, 4.016, 1.708], [3.325, 1.134, 1.03], [8.028, 1.354, 7.008], [8.873, 8.195, 7.408], [0.79, 10.299, 0.789], [1.864, 1.163, 8.919], [7.878, 4.214, 7.129], [5.865, 1.341, 2.1], [8.704, 0.907, 1.128], [4.729, 9.396, 6.242], [9.618, 0.07, 9.034], [9.955, 6.193, 1.69], [2.718, 0.856, 5.841]]}}, "structure_relaxed_by_dft": {"cubic_cell_side_angstrom": 10.554, "positions_angstrom": {"Al": [[4.3, 6.57, 0.208], [0.129, 5.651, 6.665], [0.112, 10.025, 5.061], [6.348, 4.98, 9.724], [1.01, 1.523, 3.26], [7.943, 3.656, 1.74], [8.574, 2.157, 4.617], [8.256, 5.229, 4.154], [8.877, 5.255, 9.597], [2.282, 8.059, 10.012], [5.058, 4.293, 6.946], [5.276, 9.062, 0.819], [1.285, 5.223, 10.131], [0.563, 6.831, 4.214], [6.122, 10.243, 8.811], [6.54, 6.743, 5.988]], "N": [[3.122, 2.389, 5.266], [6.499, 4.289, 8.069], [1.331, 3.354, 3.46], [4.784, 0.235, 1.351], [1.636, 6.724, 5.765], [7.241, 7.663, 7.488], [0.602, 0.307, 9.682], [6.537, 9.028, 10.039], [1.8, 0.744, 1.728], [0.818, 6.022, 2.551], [8.402, 2.813, 6.325], [9.824, 10.277, 1.639], [4.317, 0.326, 5.61], [3.509, 8.237, 6.022]], "O": [[5.577, 3.034, 5.836], [10.547, 8.64, 3.826], [1.202, 8.734, 0.617], [3.79, 2.595, 1.582], [9.24, 7.646, 1.796], [8.039, 9.295, 3.517], [6.15, 8.89, 5.405], [6.174, 2.888, 1.546], [3.302, 4.909, 2.146], [8.855, 9.087, 5.937], [9.937, 1.038, 4.218], [8.012, 3.476, 3.652], [7.683, 6.491, 9.817], [5.476, 7.323, 1.65], [9.17, 2.389, 1.528], [7.309, 0.62, 1.914], [1.416, 2.695, 8.668], [9.989, 7.094, 7.333], [3.861, 8.368, 0.101], [9.835, 5.785, 4.912], [8.709, 5.269, 2.283], [5.659, 4.901, 2.758], [0.846, 9.296, 6.409], [8.547, 0.723, 10.07], [3.137, 1.067, 9.929], [4.947, 4.806, 0.276], [4.963, 9.54, 7.806], [5.533, 1.609, 3.657], [1.628, 0.399, 4.654], [6.827, 0.996, 7.978], [5.357, 6.601, 9.296], [2.571, 6.327, 10.382], [2.255, 0.706, 7.38], [9.218, 4.748, 7.928], [7.813, 4.189, 10.547], [3.512, 4.033, 7.7], [6.891, 6.653, 4.079], [4.92, 5.999, 6.22], [7.605, 0.646, 5.42], [9.182, 9.097, 8.704], [9.432, 0.773, 7.556], [1.302, 3.974, 0.759], [4.256, 7.017, 3.899], [10.202, 5.858, 0.053], [1.162, 5.179, 8.357], [7.571, 5.263, 5.868], [3.165, 4.978, 4.829], [2.005, 8.096, 8.343], [1.169, 3.952, 6.241]], "Si": [[9.4, 8.984, 2.641], [2.192, 3.717, 4.873], [3.497, 6.576, 5.327], [7.578, 9.586, 5.026], [5.543, 6.497, 3.089], [1.937, 8.164, 6.75], [4.776, 1.904, 5.061], [6.678, 7.595, 9.127], [1.702, 4.527, 2.235], [1.947, 3.889, 7.735], [4.674, 4.007, 1.709], [3.326, 1.124, 1.031], [8.014, 1.361, 6.998], [8.862, 8.18, 7.4], [0.799, 10.27, 0.794], [1.868, 1.15, 8.904], [7.864, 4.206, 7.107], [5.857, 1.337, 2.092], [8.704, 0.917, 1.131], [4.714, 9.379, 6.237], [9.611, 0.067, 9.017], [9.932, 6.189, 1.681], [2.707, 0.847, 5.823]]}}, "run_times": ["melt and quench on the learned potential PET-MAD-S 1.6 (with VASP's single points, to correct its pressure), 6 runs (97 to 102 atoms): 5,448 to 7,301 s each on 4 vCPUs (AMD EPYC).", "r²SCAN+rVV10 relaxation in VASP, 6 runs (97 to 102 atoms): 221 to 422 s each on 16 vCPUs (AMD EPYC).", "r²SCAN response to a field in VASP, 4 runs (97 to 102 atoms): 771 to 1,265 s each on 16 vCPUs (AMD EPYC).", "r²SCAN+rVV10 force constants in VASP, 4 runs (97 to 102 atoms): 410 to 643 s each on 16 vCPUs (AMD EPYC).", "r²SCAN+rVV10 elastic constants in VASP, 6 runs (97 to 102 atoms): 535 to 1,799 s each on 16 vCPUs (AMD EPYC, Intel Xeon).", "HSE06 levels in VASP, 4 runs (97 to 102 atoms): 98 to 132 s each on 16 vCPUs (AMD EPYC, Intel Xeon).", "r²SCAN optical spectrum in VASP, 4 runs (97 to 102 atoms): 321 to 516 s each on 16 vCPUs (AMD EPYC, Intel Xeon)."]}